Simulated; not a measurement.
{"formula": "CrN", "space_group": "P6_3/mmc", "property": "orbital make-up of the electronic states", "method": {"name": "r²SCAN, with Löwdin's projections of the states", "program": "our DFT code", "known_error": "In our tests on 61 crystals, our DFT code and VASP agreed within 0.05 eV on a centre and 1 point on a share nine times in ten, but another choice of orbitals often changes a share by 10 to 60% of itself, and typically moves a centre by 0.1 eV, or by 0.3 for an early metal's d and 0.7 for a metal's p."}, "notes": ["Our DFT code projects the states on free atoms' orbitals, made orthogonal by Löwdin's method, and our own script averages over energy, so counts and shares are approximate.", "A shell's centre is the mean energy of the middle 80% of its filled states, over all its element's atoms, and its marks are the means around their 10% and 90% points. Its count includes its share of the bonds, so a formally empty shell has one too.", "What a shell has below the lowest energy that is counted, as in the 2s bands of N, O and F, is left out, so its count can be short.", "Energies are from the valence-band top, and states are counted down to −12 eV. A shell may have gaps between its marks, so its centre is a mean and needn't be a level. Weight in a distant band can pull a mark far out, and the centre too.", "The shares of the highest filled and the lowest empty state are means over any states that are degenerate with them. Those within 0.3 eV can differ, since a flatter band nearby can outweigh that state.", "The rest of the states lies in shells that aren't named, such as most elements' outer s, or in no orbital, as between the atoms. Most metals' empty p shells aren't projected on, so their neighbours' counts and shares take in part of that weight.", "The remaining notes are on the crystal's structure and ground state.", "r²SCAN can choose the wrong magnetic order, or give one to a crystal that really has none."], "caution": "The crystal's structure or ground state is in some doubt; see the notes after the results.", "values": {"filled_shells": {"Cr 3d": {"electrons_per_atom": 4.4, "centre_eV": -2.61, "lower_mark_eV": -5.7, "upper_mark_eV": -0.4}, "N 2p": {"electrons_per_atom": 4.2, "centre_eV": -4.23, "lower_mark_eV": -6.4, "upper_mark_eV": -1.1}}, "shares_within_0.3_eV_of_the_valence_band_top_percent": {"Cr 3d": 66, "N 2p": 30, "the rest": 4}, "shares_within_0.3_eV_of_the_conduction_band_bottom_percent": {"Cr 3d": 92, "N 2p": 6, "the rest": 2}, "shares_of_the_highest_filled_state_percent": {"Cr 3d": 56, "N 2p": 41, "the rest": 3}, "shares_of_the_lowest_empty_state_percent": {"Cr 3d": 94, "N 2p": 5, "the rest": 2}}, "structure": {"cell": {"a": 2.863, "c": 4.983}, "sites": [["Cr", "2a", 0, 0, 0], ["N", "2c", "1/3", "2/3", 0.25]], "relaxed_in": "r²SCAN", "starting_structure": "a calculated one from the Open Quantum Materials Database"}, "ground_state": {"method": "r²SCAN", "program": "our DFT code", "energy_above_hull_meV_per_atom": 22, "magnetic_order": "antiferromagnetic"}, "notes_on_the_results": {"notes": ["The remaining notes are on the crystal's structure and ground state.", "The crystal lies 22 meV per atom above another structure of this formula, a measured one (COD 9016422) in space group Fm-3m.", "A non-collinear magnetic order, of which none was calculated, is likely to be lower.", "In its magnetic order, a distortion strains the crystal by up to 0.7% and shifts atoms by up to 0.06 Å, which is averaged out in the structure that is given.", "Without a U, the gap in r²SCAN of a compound with moments on an open d shell can be several times too narrow."]}, "run_times": {"this_property": ["Our DFT code, r²SCAN single point with density of states (16 atoms, 5×5×5 k-mesh, 1,210-point k-mesh for the density of states, spin-polarised): 46 s on 16 vCPUs (AMD EPYC)."]}}